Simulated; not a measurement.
{"formula": "FeInO3", "space_group": "P6_3/mmc", "property": "shifts of the vibrations at Γ with pressure", "method": {"name": "harmonic modes at Γ, from force constants by displacements in r²SCAN+U, in cells with 2% less and more volume, with the shape and atoms relaxed, in the same magnetic order", "program": "The DFT code, with our own scripts for the modes and their slopes", "known_error": "We haven't tested a magnet's slopes against measurement, but in 14 insulators without moments, half of 62 measured slopes, all under 10 cm⁻¹ per GPa, were met within 0.4."}, "notes": ["A Grüneisen parameter is −d ln ν/d ln V, and a slope is that times the frequency over the bulk modulus, both at zero pressure and 0 K.", "In our tests, two codes' Grüneisen parameters differed by up to 0.15 for lines above 170 cm⁻¹, and mostly by up to 0.4 for those from 90 to 150, and none under 90 was compared. For a line near 90 cm⁻¹ that pressure softens fast, they were −5.9 and −4.4.", "Polar modes are taken at their transverse frequencies.", "The magnetic order lowers the symmetry, and so splits some lines. Their means are given.", "The remaining notes are on the crystal's structure and ground state.", "In our tests on oxides, the gap in r²SCAN with a U missed measured ones by 0.5 eV on average, and was about as often too wide as too narrow.", "r²SCAN+U can choose the wrong magnetic order, or give one to a crystal that really has none."], "caution": "The crystal's structure or ground state is in some doubt; see the notes after the results.", "structure": {"cell": {"a": 3.342, "c": 12.221}, "sites": [["Fe", "2c", "1/3", "2/3", 0.25], ["In", "2a", 0, 0, 0], ["O", "2b", 0, 0, 0.25], ["O", "4f", "1/3", "2/3", 0.0856]], "relaxed_in": "r²SCAN+U (U = 2.5 eV on Fe)", "starting_structure": "a measured one from the Crystallography Open Database"}, "values": {"highest_mode_slope_cm-1_per_GPa": 5.8, "highest_mode_gruneisen_parameter": 1.67, "least_gruneisen_parameter_of_modes_from_50_cm-1": 0.2, "modes": [{"frequency_cm-1": 79, "symmetry": "E2u", "allowed_in": "neither Raman nor infrared", "gruneisen_parameter": 0.5, "slope_cm-1_per_GPa": 0.2, "kinetic_energy_and_motion": "In 86%"}, {"frequency_cm-1": 104, "symmetry": "E2g", "allowed_in": "Raman", "gruneisen_parameter": 0.2, "slope_cm-1_per_GPa": 0.1, "kinetic_energy_and_motion": "Fe 80%, O 20%"}, {"frequency_cm-1": 128, "symmetry": "E1u", "allowed_in": "infrared", "gruneisen_parameter": 0.3, "slope_cm-1_per_GPa": 0.2, "kinetic_energy_and_motion": "Fe 55%, In 33%"}, {"frequency_cm-1": 152, "symmetry": "B2u", "allowed_in": "neither Raman nor infrared", "gruneisen_parameter": 1.8, "slope_cm-1_per_GPa": 1.4, "kinetic_energy_and_motion": "In 92%"}, {"frequency_cm-1": 188, "symmetry": "B1g", "allowed_in": "neither Raman nor infrared", "gruneisen_parameter": 1.66, "slope_cm-1_per_GPa": 1.7, "kinetic_energy_and_motion": "Fe 60%, O 40%"}, {"frequency_cm-1": 203, "symmetry": "A2u", "allowed_in": "infrared", "gruneisen_parameter": 0.73, "slope_cm-1_per_GPa": 0.8, "kinetic_energy_and_motion": "O 60%, In 35%"}, {"frequency_cm-1": 319, "symmetry": "A2u", "allowed_in": "infrared", "gruneisen_parameter": 2.53, "slope_cm-1_per_GPa": 4.3, "kinetic_energy_and_motion": "Fe 69%, O 23%; stretches Fe–O"}, {"frequency_cm-1": 363, "symmetry": "E1u", "allowed_in": "infrared", "gruneisen_parameter": 1.81, "slope_cm-1_per_GPa": 3.5, "kinetic_energy_and_motion": "O 82%"}, {"frequency_cm-1": 363, "symmetry": "E2g", "allowed_in": "Raman", "gruneisen_parameter": 1.5, "slope_cm-1_per_GPa": 2.9, "kinetic_energy_and_motion": "O 97%"}, {"frequency_cm-1": 367, "symmetry": "E2u", "allowed_in": "neither Raman nor infrared", "gruneisen_parameter": 1.86, "slope_cm-1_per_GPa": 3.6, "kinetic_energy_and_motion": "O 86%"}, {"frequency_cm-1": 367, "symmetry": "E1g", "allowed_in": "Raman", "gruneisen_parameter": 1.56, "slope_cm-1_per_GPa": 3.1, "kinetic_energy_and_motion": "O 100%"}, {"frequency_cm-1": 410, "symmetry": "B1g", "allowed_in": "neither Raman nor infrared", "gruneisen_parameter": 0.26, "slope_cm-1_per_GPa": 0.6, "kinetic_energy_and_motion": "O 74%, Fe 26%"}, {"frequency_cm-1": 489, "symmetry": "A2u", "allowed_in": "infrared", "gruneisen_parameter": 1.47, "slope_cm-1_per_GPa": 3.8, "kinetic_energy_and_motion": "O 95%"}, {"frequency_cm-1": 540, "symmetry": "E2g", "allowed_in": "Raman", "gruneisen_parameter": 1.93, "slope_cm-1_per_GPa": 5.6, "kinetic_energy_and_motion": "O 83%, Fe 17%; stretches Fe–O"}, {"frequency_cm-1": 540, "symmetry": "E1u", "allowed_in": "infrared", "gruneisen_parameter": 1.93, "slope_cm-1_per_GPa": 5.6, "kinetic_energy_and_motion": "O 83%, Fe 17%; stretches Fe–O"}, {"frequency_cm-1": 606, "symmetry": "B2u", "allowed_in": "neither Raman nor infrared", "gruneisen_parameter": 1.44, "slope_cm-1_per_GPa": 4.6, "kinetic_energy_and_motion": "O 92%; stretches Fe–O"}, {"frequency_cm-1": 614, "symmetry": "A1g", "allowed_in": "Raman", "gruneisen_parameter": 1.54, "slope_cm-1_per_GPa": 5.0, "kinetic_energy_and_motion": "O 100%; stretches Fe–O"}, {"frequency_cm-1": 654, "symmetry": "B1g", "allowed_in": "neither Raman nor infrared", "gruneisen_parameter": 1.67, "slope_cm-1_per_GPa": 5.8, "kinetic_energy_and_motion": "O 86%; stretches Fe–O"}], "bulk_modulus_GPa": 187, "percent_change_of_axes_for_1_percent_of_volume": {"a": 0.3, "c": 0.39}}, "ground_state": {"method": "r²SCAN+U", "program": "dft", "energy_above_hull_meV_per_atom": 11, "magnetic_order": "antiferromagnetic"}, "notes_on_the_results": {"notes": ["A separate calculation of its harmonic spectrum, by frozen waves, found no imaginary mode at its own wavevectors.", "The remaining notes are on the crystal's structure and ground state.", "A non-collinear magnetic order, of which none was calculated, is likely to be lower.", "In its magnetic order, a distortion shifts atoms by up to 0.02 Å, which is averaged out in the structure that is given."]}, "run_times": {"this_property": ["r²SCAN+U relaxation in a fixed cell, 6 runs (40 atoms, 80 k-points, spin-polarised): from 30 s to 71 s (both of those: 2 steps) on 16 vCPUs (AMD EPYC), summing to 5.0 min.", "r²SCAN+U finite-difference Γ-point phonons with their ground state, 3 runs (40 atoms, 36 k-points, spin-polarised): 11 to 24 min each on 16 vCPUs (Intel Xeon), summing to 57 min.", "Together these used 17 vCPU-hours."]}}